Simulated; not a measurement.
{"formula": "La5Ni5Zn2", "space_group": "C2/m", "property": "plasma frequency and Fermi velocity", "method": {"name": "r²SCAN", "program": "The DFT code and BoltzTraP2 26.3.1", "known_error": "In our tests on 28 metals, its plasma frequencies missed the measured ones by 13% in the median and were mostly too high, most of all in the magnets Fe and FeSn, at 1.7 and 2.6 times the measured."}, "notes": ["BoltzTraP2 interpolated the bands from 4591 irreducible k-points. The sums over the Fermi surface are at 300 K, without spin–orbit coupling. The plasma frequency is Drude's, unscreened. All electrons are taken to have one mean free path λ, which isn't calculated. Correlations that make electrons heavier are left out."], "structure": {"cell": {"a": 14.381, "b": 3.857, "c": 11.461, "beta": 124.78}, "sites": [["La", "2a", 0, 0, 0], ["La", "4i", 0.1009, 0, 0.4308], ["La", "4i", 0.1816, 0, 0.8259], ["Ni", "2d", 0, 0.5, 0.5], ["Ni", "4i", 0.2887, 0, 0.3367], ["Ni", "4i", 0.4429, 0, 0.13], ["Zn", "4i", 0.3458, 0, 0.7374]], "relaxed_in": "r²SCAN", "starting_structure": "a calculated one from the Alexandria database"}, "values": {"plasma_frequency_eV": 2.46, "rms_fermi_velocity_1e5_m_per_s": 3.03, "resistivity_times_mean_free_path_1e-16_ohm_m2": 27.0, "lowest_plasma_frequency_eV": 1.93, "highest_plasma_frequency_eV": 2.97, "resistivity_times_mean_free_path_along_best_axis_1e-16_ohm_m2": 20.4, "resistivity_times_mean_free_path_along_worst_axis_1e-16_ohm_m2": 38.5}, "ground_state": {"method": "r²SCAN", "program": "dft", "energy_above_hull_meV_per_atom": 51, "magnetic_order": "none"}, "notes_on_the_results": {"notes": ["The plasma frequency is 2.97 eV along b, 2.36 along [10−1] and 1.93 at 14° from [101], with a root mean square of 2.46. On their own k-mesh, these sums have 0.55 states per eV and atom at the Fermi level.", "The resistivity times λ is 20.4 × 10⁻¹⁶ Ω m² along b, 27.5 along [10−1] and 38.5 at 15° from [101], with a harmonic mean of 27.0."]}, "run_times": {"this_property": ["r²SCAN single point with band energies, 14 runs (12 atoms, 180 k-points): from 27 s (bands at 88 k-points) to 46 s (bands at 919 k-points) on 16 vCPUs (AMD EPYC), summing to 8.4 min.", "BoltzTraP2, band interpolation and Boltzmann transport, 4 runs (12 atoms, 7 bands): from 3 s (88 irreducible k-points) to 13 s (1,667 irreducible k-points) on 4 vCPUs (AMD EPYC), summing to 23 s.", "BoltzTraP2, band interpolation and Boltzmann transport (12 atoms, 7 bands, 4,591 irreducible k-points): 52 s on 32 vCPUs (AMD EPYC).", "Together these used 2.7 vCPU-hours."]}}